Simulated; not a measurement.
{"formula": "ZrAgSn", "space_group": "P6_3mc", "property": "Mössbauer parameters", "of": {"nucleus": "119Sn"}, "method": {"name": "r²SCAN", "program": "dft", "known_error": "In our tests its isomer shifts missed 27 measured ones by 0.12 mm/s on average, and its splittings were typically a quarter off, and too large for tin(II)."}, "notes": ["The parameters are for atoms at rest. Velocities are for the γ ray of 23.87 keV. The splitting has the sign of eQVzz, for the excited level's tabulated quadrupole moment Q of −132 mb (Stone, IAEA, INDC(NDS)-0833, 2021).", "The isomer shift is against CaSnO₃ or SnO₂, from the density at the nucleus by a straight line that is fitted to the measured shifts of 27 sites. How well it ranks similar crystals hasn't been tested.", "Spin–orbit coupling is left out, which can move the gradients at and beside Sn. In our tests it moved some heavy elements' by next to nothing, and Bi's in Bi₂Se₃ by over half."], "caution": "The crystal's structure or ground state is in some doubt; see the notes after the results.", "values": {"sites": {"Sn": {"isomer_shift_mm_per_s": 1.6, "quadrupole_splitting_mm_per_s": -0.38, "Vzz_1e21_V_per_m2": 4.54, "asymmetry": 0, "Vzz_axis": "along c (towards a neighbouring Ag)"}}}, "structure": {"cell": {"a": 4.69, "c": 6.524}, "sites": [["Zr", "2a", 0, 0, 0], ["Ag", "2b", "1/3", "2/3", 0.2208], ["Sn", "2b", "1/3", "2/3", 0.7586]], "relaxed_in": "r²SCAN", "starting_structure": "a guess, made by putting other elements into a known structure and scaling its cell"}, "ground_state": {"method": "r²SCAN", "program": "dft", "energy_above_hull_meV_per_atom": 96, "magnetic_order": "none"}, "notes_on_the_results": {"notes": ["By Löwdin's projections, Sn's valence shell holds 1.41 s and 3.33 p electrons, of which the p orbital along the axis of Vzz holds 1.10 electrons, and the two across it 1.11 each on average. These counts move charge from anions to cations, so they compare only between sites with like neighbours, and to about 0.03 electron. In our tests an imbalance of under 0.2 electron followed the gradient poorly. In a few test crystals an s electron was worth about +3.6 mm/s of shift, and a p electron −0.4.", "The remaining notes are on the crystal's structure and ground state.", "Another structure of this formula, one built by analogy with a form of ZrCuSn, in space group Pnma, lies 6 meV per atom below the crystal."]}, "run_times": {"this_property": ["r²SCAN single point with electric field gradients (6 atoms, 3,900 k-points): 16 s on 16 vCPUs (Intel Xeon).", "r²SCAN single point with electric field gradients (6 atoms, 1,960 k-points): 72 s on 4 vCPUs (Intel Xeon).", "r²SCAN single point (6 atoms, 968 k-points): 21 s on 4 vCPUs (Intel Xeon).", "Together these used 10 vCPU-minutes."]}}